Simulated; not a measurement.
{"formula": "La6MgZn5", "space_group": "Immm", "property": "magnetic ground state among collinear orders", "method": {"name": "r²SCAN", "program": "dft", "known_error": "On metals with no moment on V to Ni or in an f shell in our tests, it told rightly whether a magnet has a net moment or is an antiferromagnet in 4 of 7, gave moments to 7 of 18 that have no magnetic order, and made weak magnets' moments several times too large. Its competing phases and elements may have used any of our builds. Put on one zero, their energies agreed within 0.13 meV per atom in nine of ten, but about one magnetic run in fifty ended in another state."}, "values": {"magnetic_order": "none", "kind_of_order_is_decided_in_this_method": true, "net_moment_μB_per_formula_unit": 0.0}, "structure": {"cell": {"a": 5.347, "b": 7.574, "c": 16.071}, "sites": [["La", "4g", 0, 0.2665, 0], ["La", "8l", 0, 0.2425, 0.3277], ["Mg", "2b", 0, 0.5, 0.5], ["Zn", "2c", 0.5, 0.5, 0], ["Zn", "4i", 0, 0, 0.1542], ["Zn", "4j", 0.5, 0, 0.3335]], "relaxed_in": "r²SCAN", "starting_structure": "a calculated one from the Alexandria database"}, "ground_state": {"method": "r²SCAN", "program": "dft", "energy_above_hull_meV_per_atom": 7}, "notes_on_the_results": {"notes": ["No lower state came from starting with parallel or opposed spins."]}}